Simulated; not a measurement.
{"formula": "Bi2TiO5", "space_group": "Cmc2_1", "property": "Raman spectrum", "method": {"name": "harmonic modes at Γ, from force constants, Born charges and Raman tensors by perturbation theory in r²SCAN, with Placzek's formula for a powder's areas at 532 nm and 300 K, off resonance", "program": "The DFT code, with our own scripts for the modes, their symmetries and their areas", "known_error": "In our tests on 40 insulators, half of 110 measured Raman lines were met within 1.4%, and nine in ten within 7%; the line of largest area was the one that is measured strongest in 8 of 10 crystals (whose spectra we took from memory), and no efficiency was set against a measured one."}, "notes": ["Strongest means of largest area. Widths aren't calculated, and a narrow line may stand taller.", "Only a few kinds of bond are examined in naming a mode's motion, so it may also stretch others.", "The vibrations are calculated without spin–orbit coupling, which can shift them with such heavy atoms.", "The remaining notes are on the crystal's structure and ground state.", "With spin–orbit coupling a gap in r²SCAN is usually too narrow, so it needn't be nearer the real one than the gap without."], "caution": "Some of these results are doubtful; see the notes after them.", "structure": {"cell": {"a": 15.939, "b": 5.596, "c": 5.562}, "sites": [["Bi", "8b", 0.1693, 0.2063, 0], ["Ti", "4a", 0, 0.3087, 0.4531], ["O", "4a", 0, 0.4205, 0.7658], ["O", "8b", 0.094, 0.1467, 0.3856], ["O", "8b", 0.2458, 0.0297, 0.7122]], "relaxed_in": "r²SCAN", "starting_structure": "a calculated one from the Materials Project"}, "values": {"lines_allowed_by_symmetry": 45, "strongest_line_cm-1": 796, "strongest_line_percent_of_area": 13, "strongest_line_efficiency_1e-9_per_cm_per_sr": 200, "total_efficiency_1e-9_per_cm_per_sr": 1500, "lines": [{"frequency_cm-1": 59, "symmetry": "B2", "area_percent_of_strongest": 33, "kinetic_energy_and_motion": "Bi 88%"}, {"frequency_cm-1": 59, "symmetry": "B1", "area_percent_of_strongest": 9, "kinetic_energy_and_motion": "Bi 81%, O 18%"}, {"frequency_cm-1": 63, "symmetry": "A2", "area_percent_of_strongest": 6, "kinetic_energy_and_motion": "Bi 95%"}, {"frequency_cm-1": 71, "symmetry": "A1", "area_percent_of_strongest": 12, "kinetic_energy_and_motion": "Bi 44%, O 28%, Ti 28%"}, {"frequency_cm-1": 86, "symmetry": "A2", "area_percent_of_strongest": 5, "kinetic_energy_and_motion": "Bi 94%"}, {"frequency_cm-1": 97, "symmetry": "A1", "area_percent_of_strongest": 79, "kinetic_energy_and_motion": "Bi 57%, O 37%"}, {"frequency_cm-1": 104, "symmetry": "A2", "area_percent_of_strongest": 3, "kinetic_energy_and_motion": "Bi 92%"}, {"frequency_cm-1": 109, "symmetry": "B1", "area_percent_of_strongest": 39, "kinetic_energy_and_motion": "O 70%, Bi 22%"}, {"frequency_cm-1": 113, "symmetry": "A1", "area_percent_of_strongest": 66, "kinetic_energy_and_motion": "Bi 68%, O 24%"}, {"frequency_cm-1": 119, "symmetry": "A2", "area_percent_of_strongest": 2, "kinetic_energy_and_motion": "O 75%, Ti 17%"}, {"frequency_cm-1": 124, "symmetry": "B2", "area_percent_of_strongest": 14, "kinetic_energy_and_motion": "Ti 39%, O 39%, Bi 22%"}, {"frequency_cm-1": 131, "symmetry": "B1", "area_percent_of_strongest": 17, "kinetic_energy_and_motion": "Bi 52%, O 37%"}, {"frequency_cm-1": 139, "symmetry": "A1", "area_percent_of_strongest": 9, "kinetic_energy_and_motion": "O 76%, Ti 17%"}, {"frequency_cm-1": 154, "symmetry": "B2", "area_percent_of_strongest": 20, "kinetic_energy_and_motion": "Bi 89%"}, {"frequency_cm-1": 157, "symmetry": "A2", "area_percent_of_strongest": "<1", "kinetic_energy_and_motion": "O 93%"}, {"frequency_cm-1": 164, "symmetry": "B1", "area_percent_of_strongest": 3, "kinetic_energy_and_motion": "Bi 56%, O 37%"}, {"frequency_cm-1": 202, "symmetry": "A1", "area_percent_of_strongest": 69, "kinetic_energy_and_motion": "O 58%, Bi 35%"}, {"frequency_cm-1": 214, "symmetry": "B2", "area_percent_of_strongest": 13, "kinetic_energy_and_motion": "O 79%"}, {"frequency_cm-1": 228, "symmetry": "B1", "area_percent_of_strongest": 58, "kinetic_energy_and_motion": "O 98%"}, {"frequency_cm-1": 233, "symmetry": "A1", "area_percent_of_strongest": 14, "kinetic_energy_and_motion": "O 80%, Ti 19%"}, {"frequency_cm-1": 245, "symmetry": "B2", "area_percent_of_strongest": 6, "kinetic_energy_and_motion": "O 87%"}, {"frequency_cm-1": 251, "symmetry": "B1", "area_percent_of_strongest": 9, "kinetic_energy_and_motion": "O 93%"}, {"frequency_cm-1": 262, "symmetry": "A2", "area_percent_of_strongest": 3, "kinetic_energy_and_motion": "O 56%, Ti 43%"}, {"frequency_cm-1": 284, "symmetry": "A2", "area_percent_of_strongest": "<1", "kinetic_energy_and_motion": "O 97%"}, {"frequency_cm-1": 290, "symmetry": "A1", "area_percent_of_strongest": 14, "kinetic_energy_and_motion": "O 82%"}, {"frequency_cm-1": 290, "symmetry": "B2", "area_percent_of_strongest": 5, "kinetic_energy_and_motion": "O 86%"}, {"frequency_cm-1": 312, "symmetry": "A2", "area_percent_of_strongest": 2, "kinetic_energy_and_motion": "O 99%"}, {"frequency_cm-1": 323, "symmetry": "B1", "area_percent_of_strongest": 12, "kinetic_energy_and_motion": "O 84%"}, {"frequency_cm-1": 323, "symmetry": "B2", "area_percent_of_strongest": 3, "kinetic_energy_and_motion": "O 78%, Ti 21%"}, {"frequency_cm-1": 382, "symmetry": "A1", "area_percent_of_strongest": 14, "kinetic_energy_and_motion": "O 97%"}, {"frequency_cm-1": 396, "symmetry": "A1", "area_percent_of_strongest": 84, "kinetic_energy_and_motion": "O 96%"}, {"frequency_cm-1": 413, "symmetry": "B1", "area_percent_of_strongest": 4, "kinetic_energy_and_motion": "O 88%"}, {"frequency_cm-1": 428, "symmetry": "B2", "area_percent_of_strongest": 3, "kinetic_energy_and_motion": "O 96%"}, {"frequency_cm-1": 439, "symmetry": "A2", "area_percent_of_strongest": 7, "kinetic_energy_and_motion": "O 100%"}, {"frequency_cm-1": 446, "symmetry": "A1", "area_percent_of_strongest": 10, "kinetic_energy_and_motion": "Ti 56%, O 43%"}, {"frequency_cm-1": 497, "symmetry": "B1", "area_percent_of_strongest": 1, "kinetic_energy_and_motion": "O 91%"}, {"frequency_cm-1": 518, "symmetry": "B2", "area_percent_of_strongest": 1, "kinetic_energy_and_motion": "Ti 58%, O 42%"}, {"frequency_cm-1": 537, "symmetry": "B2", "area_percent_of_strongest": 1, "kinetic_energy_and_motion": "O 87%"}, {"frequency_cm-1": 557, "symmetry": "A2", "area_percent_of_strongest": 1, "kinetic_energy_and_motion": "O 97%"}, {"frequency_cm-1": 664, "symmetry": "B2", "area_percent_of_strongest": 3, "kinetic_energy_and_motion": "O 75%, Ti 25%; stretches Ti–O"}, {"frequency_cm-1": 669, "symmetry": "A1", "area_percent_of_strongest": 13, "kinetic_energy_and_motion": "O 79%, Ti 21%; stretches Ti–O"}, {"frequency_cm-1": 687, "symmetry": "A2", "area_percent_of_strongest": 3, "kinetic_energy_and_motion": "O 64%, Ti 36%; stretches Ti–O"}, {"frequency_cm-1": 746, "symmetry": "B1", "area_percent_of_strongest": 2, "kinetic_energy_and_motion": "O 69%, Ti 30%; stretches Ti–O"}, {"frequency_cm-1": 796, "symmetry": "A1", "area_percent_of_strongest": 100, "kinetic_energy_and_motion": "O 84%, Ti 16%; stretches Ti–O"}, {"frequency_cm-1": 863, "symmetry": "B2", "area_percent_of_strongest": "<1", "kinetic_energy_and_motion": "O 98%; stretches Ti–O"}], "optical_modes_by_where_symmetry_allows_them": {"Raman": "11A2", "Raman and infrared": "12A1 + 10B1 + 12B2"}, "mean_electronic_permittivity": 5.09}, "ground_state": {"method": "r²SCAN", "program": "dft", "energy_above_hull_meV_per_atom": 14, "magnetic_order": "none"}, "notes_on_the_results": {"notes": ["The line at 396 cm⁻¹ is 84% as strong as the strongest, so a small error could make them change places.", "In the vibration at 796 cm⁻¹, with the largest move of an atom taken as 0.1 Å, the first-order changes of length include −0.03 to +0.12 Å for Ti–O (1.79 to 1.85 Å long, and changing most at 1.79) and −0.08 to 0.00 Å for Bi–O (2.15 to 2.48 Å long, and changing most at 2.40).", "For the three strongest lines, the sites with at least 15% of the kinetic energy are: O2 (84%) and Ti (16%) in the A1 line at 796 cm⁻¹; O3 (90%) in the A1 line at 396 cm⁻¹; Bi (57%) and O3 (29%) in the A1 line at 97 cm⁻¹. An element's sites are numbered in the structure's order.", "Polar modes are given at their transverse frequencies, with only the Raman area that is scattered within about 15 cm⁻¹ of those. Their longitudinal and oblique waves scatter at other frequencies, up to 872 cm⁻¹, and are left out of the lines, the total and the shares.", "A separate calculation of its harmonic spectrum, by frozen waves, found no imaginary mode at its own wavevectors.", "The remaining notes are on the crystal's structure and ground state.", "Only estimates put some other structures of this formula higher, so one may still be lower. They rest partly on a stored DFT result in the DFT code's r²SCAN+rVV10, shifted by a fit to the scale of the DFT code's r²SCAN, and partly on a structure that a learned potential relaxed, and DFT didn't.", "Without spin–orbit coupling, a wide gap in r²SCAN of an oxide of Bi is typically within about 10% of the measured edge of absorption."]}, "run_times": {"this_property": ["r²SCAN DFPT Γ-point phonons, permittivity and Born charges with their ground state (16 atoms, 36 k-points, further k-points of its own for the field's response): 47 s on 16 vCPUs (AMD EPYC).", "r²SCAN DFPT Raman tensors and χ⁽²⁾ with their ground state (16 atoms, 3×3×3 k-mesh, 5×5×5 k-mesh for the density and further k-points of its own for the field's response): 56 s on 16 vCPUs (AMD EPYC).", "Together these used 27 vCPU-minutes."]}}